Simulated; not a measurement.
{"formula": "Sr2TiO4", "space_group": "I4/mmm", "property": "the band gap in LAK, TASK, mTASK or HLE17, semilocal stand-ins for a hybrid", "method": {"name": "a meta-GGA made for gaps, starting from the crystal as relaxed in r²SCAN", "program": "VASP 6.6.1", "settings": {"functional": "TASK"}, "run_in": "TASK", "in_general": "Each meta-GGA is self-consistent on the ground state's structure and magnetic order, without spin–orbit coupling. In our tests against measured gaps, mean errors for s–p semiconductors and wide-gap insulators were: TASK +0.1 and −0.5 eV, mTASK +0.4 and +0.5, LAK −0.2 and −2.4, HLE17 −0.3 and −1.7, and r²SCAN −0.6 and −2.5. All were low for oxides with empty d shells, and TASK averaged −0.7 in oxides and fluorides. VASP gives the levels, and our own scripts find the band edges. Any check in GPAW calls Libxc through a wrapper of our own for LAK and HLE17, and makes some of its PAW files afresh."}, "structure": {"cell": {"a": 3.889, "c": 12.586}, "sites": [["Sr", "4e", 0, 0, 0.3547], ["Ti", "2a", 0, 0, 0], ["O", "4c", 0, 0.5, 0], ["O", "4e", 0, 0, 0.1578]], "relaxed_in": "r²SCAN", "starting_structure": "a measured one from the Crystallography Open Database"}, "values": {"band_gap_in_TASK_in_eV": 2.82, "excess_of_the_least_direct_gap_over_the_band_gap_in_TASK_in_eV": 0.14}, "notes_on_the_results": {"notes": ["Band gap in TASK, by VASP, on the structure that r²SCAN gave: 2.82 eV, indirect, from the zone-boundary point k = (0.5, 0.5, 0) to Γ. The least direct gap is 2.97 eV, at Γ. Here k is in the reciprocal axes of the conventional cell.", "Band gap in r²SCAN itself, by our DFT code in the ground state: 2.43 eV, indirect, from the zone-boundary point k = (0.5, 0.5, 0) to Γ."]}, "run_times": {"this_calculation": ["VASP, TASK ground state and band-edge search (7 atoms, 100 k-points): 71 s on 16 vCPUs (AMD EPYC)."]}}